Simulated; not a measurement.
{"formula": "La3Co4Si4", "space_group": "I-43m", "property": "relaxed structure and formation energy", "method": {"name": "r²SCAN", "program": "dft", "known_error": "On magnetic metals in our tests, it missed measured formation enthalpies by 0.08 eV per atom and volumes by 2% on average. Its competing phases and elements may have used any of our builds. Put on one zero, their energies agreed within 0.13 meV per atom in nine of ten, but about one magnetic run in fifty ended in another state."}, "notes": ["A learned potential took the relaxation's first steps, and DFT finished it. No distortion of lower symmetry was looked for, except any that an order of spins or orbitals brings, so the crystal may be unstable against one.", "The hull is built from a list of measured and predicted phases of these elements, in the same method. Most of those were relaxed by a learned potential and then loosely by DFT, which in a few left the potential's cell as it was.", "In our tests the cohesive energies of 22 transition metals missed by 0.4 eV per atom on average, and a compound carries its elements' errors in proportion.", "The states at the Fermi level are averaged over about 0.1 eV.", "The formation energy is relative to double hcp La, ferromagnetic fcc Co (lower in r²SCAN than its usual form) and diamond Si.", "r²SCAN puts the magnetic metals Cr, Fe and Co too low in energy beside many of their compounds, so one that has been made can seem unstable, most of all where that element is among its competing phases. In our tests, the formation energies of CoSb, Co₂P, Zr₂Co, HfCo₂, FeGe, FeSi and Cr₃Si lay about 0.1 to 0.2 eV per atom above measured ones, but those of Pt's alloys with Cr or Fe (CrPt₃, FePt, FePt₃ and Fe₃Pt) lay about as far below.", "r²SCAN can give a metal moments that are too large, or that the real one lacks, and can choose the wrong order."], "caution": "Some of these results are doubtful; see the notes after them.", "structure": {"cell": {"a": 7.311}, "sites": [["La", "6b", 0, 0.5, 0.5], ["Co", "8c", 0.1308, 0.1308, 0.1308], ["Si", "8c", 0.3143, 0.3143, 0.3143]], "relaxed_in": "r²SCAN", "before_relaxation": {"source": "a calculated one from the Alexandria database", "space_group": "I-43m", "cell": {"a": 7.295}, "sites": [["La", "6b", 0, 0.5, 0.5], ["Co", "8c", 0.1292, 0.1292, 0.1292], ["Si", "8c", 0.3116, 0.3116, 0.3116]]}}, "values": {"formation_energy_eV_per_atom": -0.602, "energy_above_hull_meV_per_atom": 45, "cohesive_energy_eV_per_atom": 5.09, "band_gap_eV": 0.0, "states_at_fermi_level_per_eV_per_atom": 0.42, "unenhanced_sommerfeld_coefficient_mJ_per_K2_per_mol_of_atoms": 0.99, "density_g_per_cm3": 6.5, "volume_Å3_per_atom": 17.76, "magnetic_order": "antiferromagnetic", "kind_of_order_is_decided_in_this_method": true, "net_moment_μB_per_formula_unit": 0.0, "dimensions_of_bonding": 3, "is_polar": false, "nearest_neighbours_Å": {"Co–Si": 2.32, "La–Si": 2.99}, "neighbours": {"La": "8 Si (4 at 2.99 and 4 at 3.52 Å), 4 Co at 3.02 Å and 4 La at 3.66 Å", "Co": "4 Si (1 at 2.32 and 3 at 2.38 Å), 3 Co at 2.70 Å and 3 La at 3.02 Å", "Si": "4 Co (1 at 2.32 and 3 at 2.38 Å) and 6 La (3 at 2.99 and 3 at 3.52 Å)"}, "shortest_distances_of_other_pairs_Å": {"Si–Si": 3.84}, "lowest_mixture_of_other_formulas": [{"formula": "LaCoSi", "space_group": "P4/nmm", "share_of_atoms": 0.545, "formation_energy_eV_per_atom": -0.642, "structure_is_from": "the Materials Project"}, {"formula": "LaCo2Si2", "space_group": "I4/mmm", "share_of_atoms": 0.455, "formation_energy_eV_per_atom": -0.653, "structure_is_from": "the Materials Project"}], "energy_above_that_mixture_meV_per_atom": 45}, "notes_on_the_results": {"notes": ["Learned potentials relaxed some other structures of this formula and put them higher, and DFT didn't calculate them, so one may still be lower. The nearest is in space group Immm, and is estimated to lie about 40 meV per atom higher.", "The relaxed crystal is itself among the listed phases, one from Alexandria."]}, "run_times": {"relaxation_and_ground_state": ["The learned potential PET-OMat, first guess at the structure, which DFT may not use (11 atoms): 7 s on 4 vCPUs (Intel Xeon).", "r²SCAN single point, 2 runs (11 atoms, spin-polarised): 15 s (4×4×4 k-mesh) and 37 s (8×8×8 k-mesh) on 4 vCPUs (AMD EPYC).", "r²SCAN relaxation (11 atoms, 6×6×6 k-mesh, spin-polarised, 5 steps): 17 s on 16 vCPUs (AMD EPYC).", "r²SCAN single point, 4 runs (light settings): from 10 s (11 atoms, 7×7×7 k-mesh) to 25 s (22 atoms, 128 k-points, spin-polarised) on 4 vCPUs (AMD EPYC), summing to 71 s.", "r²SCAN single point, 6 runs (spin-polarised): from 13 s (11 atoms, 7×7×7 k-mesh, light settings) to 52 s (22 atoms, 128 k-points, light settings) on 16 vCPUs (AMD EPYC), summing to 2.1 min.", "r²SCAN relaxation (22 atoms, 5×5×5 k-mesh, spin-polarised, 5 steps): 18 s on 16 vCPUs (AMD EPYC).", "r²SCAN single point with band energies (22 atoms, 256 k-points, bands at 51 k-points, spin-polarised): 53 s on 16 vCPUs (AMD EPYC).", "Together these used 66 vCPU-minutes."]}}